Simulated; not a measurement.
{"formula": "GdRh2", "space_group": "Fd-3m", "property": "relaxed structure and ground state", "method": {"name": "PBEsol", "program": "dft", "in_general": "The crystal is relaxed with density functional theory in a plane-wave PAW code, using PBEsol, a GGA functional, with spin. DFT starts from a learned potential's guess (PET-MAD or PET-OMat) where that lies near the starting structure, and from the starting structure too where the guess goes far. A few collinear magnetic orders are tried wherever a moment survives, and the relaxation keeps the starting symmetry unless such an order lowers it. All this is at 0 K, for perfectly ordered crystals, without zero-point energy, spin–orbit coupling, a Hubbard U or long-range dispersion forces."}, "values": {"volume_Å3_per_atom": 17.3, "density_g_per_cm3": 11.62, "formation_energy_eV_per_atom": -0.71, "band_gap_eV": 0.0, "magnetic_order": "ferromagnetic", "net_spin_moment_μB_per_formula_unit": 7.01, "largest_atomic_spin_moment_μB": 6.98}, "structure": {"origin_choice": 2, "cell": {"a": 7.46}, "sites": [["Gd", "8a", 0.125, 0.125, 0.125], ["Rh", "16d", 0.5, 0.5, 0.5]], "relaxed_in": "PBEsol", "starting_structure": "a calculated one from the Materials Project", "before_relaxation": {"space_group": "Fd-3m", "origin_choice": 2, "cell": {"a": 7.531}, "sites": [["Gd", "8a", 0.125, 0.125, 0.125], ["Rh", "16d", 0.5, 0.5, 0.5]]}}, "notes_on_the_results": {"notes": ["Relaxed GdRh₂: space group Fd-3m, 6 atoms in the primitive cell, 17.30 Å³ per atom, 11.62 g/cm³", "Neighbours: Gd has 12 Rh at 3.09 Å and 4 Gd at 3.23 Å. Rh has 6 Rh at 2.64 Å and 6 Gd at 3.09 Å [icosahedron].", "Formation energy: −0.710 eV per atom, from hcp Gd (space group P6_3/mmc, antiferromagnetic in PBEsol, unlike the real metal) and fcc Rh (space group Fm-3m).", "Magnetism: ferromagnetic, with a net moment of 7.01 μB per formula unit (μ₀M = 1.574 T). The moments within atomic spheres, whose radii are about 0.4 of each atom's shortest bond and so grow with it, are Gd 6.98, Rh −0.05 μB.", "This is the lowest state found from five collinear starts. On the structure relaxed from parallel spins, rougher runs with fewer k-points give the states these energies in meV per Gd, by the share of Gd–Gd pairs that are opposed: parallel, 0; 3/4 at 3.23 Å, +4.0; 1/4 at 3.23 Å, +5.4; half at 3.23 Å, +7.3; all at 3.23 Å, +9.5. With the full k-points, and relaxed only where that promised a gain, the best other state lies 4.8 meV per Gd higher.", "Band gap (PBEsol): none, so it is a metal. The density of states at the Fermi level, averaged over about 0.1 eV, is 0.49 per eV per atom. Its spin polarisation is 1%, in favour of the majority spin."]}, "run_times": {"this_calculation": ["PBEsol single point, 9 runs (spin-polarised): from 5 s (6 atoms, 7×7×7 k-mesh, light settings) to 43 s (12 atoms, 256 k-points, light settings) on 4 vCPUs, summing to 1.9 min.", "PBEsol single point (12 atoms, 512 k-points, spin-polarised): 10 s on 16 vCPUs (AMD EPYC).", "PBEsol relaxation (6 atoms, 7×7×7 k-mesh, spin-polarised, 5 steps): 10 s on 4 vCPUs (Intel Xeon).", "PBEsol single point with band energies (6 atoms, 1,024 k-points, bands at 83 k-points, spin-polarised): 39 s on 4 vCPUs (Intel Xeon).", "Together these used 13 vCPU-minutes."]}}